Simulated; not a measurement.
{"material": "amorphous La₀.₉Lu₀.₁O₁.₅ on GaN", "family": "amorphous insulators on GaN and silicon carbide", "design": {"channel": "GaN", "host": "La", "guest": "Lu", "share": 0.1, "nitrogen": 0}, "what": "one periodic stack of amorphous La₀.₉Lu₀.₁O₁.₅ and GaN(0001), with two interfaces", "formula": "Ga120La36Lu4H18N120O69", "method": "Quenched from the melt with the learned potential PET-MAD, and partly relaxed in r²SCAN with the channel's inner planes held. The barriers use this stack's line-up, HSE06 edges for the channel, and dielectric-dependent PBE0 edges for the vibrating glass. The channel is two mirrored halves, whose backs are capped with hydrogen and face each other across a gap.", "check_against_measurements": {"summary": "Barriers for holes were compared with 18 photoemission values from three groups, mostly of simple oxides on GaN. A change of insulator within one group's values was 0.63 eV off, against 1.03 eV for predicting no change, but among the metal oxides alone it was hardly better than predicting no change. Barriers for electrons failed the same check (1.6 eV off, no better than no change), and oxynitrides, the interface's own dipole and the other properties are unchecked.", "properties": {"barrier for holes": {"bar": "missed, with an error in a change of 0.63 eV, where 0.5 was allowed and predicting no change gives 1.03", "least_change_taken_as_resolved": "0.65 eV"}}, "failed": {"barrier for electrons": "an error in a change of 1.63 eV, against a bar of 0.50 and 1.60 for predicting no change"}}, "known_limit": "Against 12 measured cases on GaN and SiC, ten of this method's conduction edges were within about 0.8 eV, as often high as low. MgO's was about 3 eV too low, and that of an oxide of Al and Ti 1.5 eV too high. So a change in the barrier for electrons between insulators was no better than predicting none.", "caveats": ["By our own rule, a cell is partly crystallised if its cations' strongest Bragg peak is over half a perfect crystal's. Glassy ones have 0.15 to 0.4 of it, and some lie between.", "The hybrid's gaps of these glasses can miss those of real films by about 2 eV either way. Silica's is 9.9 eV against a measured 8.9 (Afanas'ev and Stesmans, 2000), and MgO's barriers on GaN are 2.3 eV for holes and 0.1 for electrons, against a measured 1.2 and 2.8 (Supardan and colleagues, 2019)."], "against_photoemission": "This very pair wasn't compared. In the check's La₂O₃ on GaN, the barrier for holes is 0.97 eV below one group's measured value. This design may miss by another amount.", "quench_ps": 13.8, "partly_crystallised": false, "strongest_bragg_peak_of_the_cations": 0.438, "barriers_ev": {"electrons": 1.484, "holes": 0.363}, "r2scan_gap_at_one_k_point_ev": 2.074, "largest_force_left_ev_angstrom": 0.142, "structure_from_learned_potential": {"lattice_angstrom": [[9.567, 5.524, 0.0], [-9.567, 5.524, 0.0], [0.0, 0.0, 49.524]], "sites_fractional": [["Ga", 0.003, 0.4986, 0.5693], ["Ga", 0.1647, 0.8276, 0.5679], ["Ga", 0.0016, 0.9974, 0.5682], ["Ga", 0.1677, 0.3308, 0.5555], ["Ga", 0.331, 0.6676, 0.5665], ["Ga", 0.3383, 0.1659, 0.5664], ["Ga", 0.4913, 0.4939, 0.5683], ["Ga", 0.6697, 0.8349, 0.5683], ["Ga", 0.5082, 0.0071, 0.5686], ["Ga", 0.6654, 0.337, 0.5648], ["Ga", 0.8335, 0.6657, 0.5597], ["Ga", 0.8427, 0.1646, 0.5666], ["N", 0.1634, 0.6631, 0.5537], ["N", 0.3343, 0.9957, 0.5546], ["N", 0.168, 0.1625, 0.5533], ["N", 0.3336, 0.5024, 0.5521], ["N", 0.5021, 0.8345, 0.5548], ["N", 0.4977, 0.3344, 0.5525], ["N", 0.6621, 0.6619, 0.5551], ["N", 0.8367, 0.9967, 0.5535], ["N", 0.6758, 0.1719, 0.554], ["N", 0.8394, 0.5012, 0.5534], ["N", 0.001, 0.8331, 0.5532], ["N", 0.0015, 0.335, 0.5524], ["Ga", 0.1659, 0.6661, 0.5145], ["Ga", 0.334, 0.9986, 0.5149], ["Ga", 0.1669, 0.1626, 0.513], ["Ga", 0.3365, 0.5037, 0.5127], ["Ga", 0.5005, 0.8344, 0.515], ["Ga", 0.4993, 0.3336, 0.5138], ["Ga", 0.6643, 0.6664, 0.5141], ["Ga", 0.8337, 0.9993, 0.5144], ["Ga", 0.6672, 0.1664, 0.5145], ["Ga", 0.8346, 0.4987, 0.5135], ["Ga", 0.0022, 0.8349, 0.5135], ["Ga", 0.9968, 0.3338, 0.5129], ["N", 0.0, 0.5, 0.5012], ["N", 0.1667, 0.8333, 0.5012], ["N", 0.0, 0.0, 0.5012], ["N", 0.1667, 0.3333, 0.5012], ["N", 0.3333, 0.6667, 0.5012], ["N", 0.3333, 0.1667, 0.5012], ["N", 0.5, 0.5, 0.5012], ["N", 0.6667, 0.8333, 0.5012], ["N", 0.5, 0.0, 0.5012], ["N", 0.6667, 0.3333, 0.5012], ["N", 0.8333, 0.6667, 0.5012], ["N", 0.8333, 0.1667, 0.5012], ["Ga", 0.0, 0.5, 0.4617], ["Ga", 0.1667, 0.8333, 0.4617], ["Ga", 0.0, 0.0, 0.4617], ["Ga", 0.1667, 0.3333, 0.4617], ["Ga", 0.3333, 0.6667, 0.4617], ["Ga", 0.3333, 0.1667, 0.4617], ["Ga", 0.5, 0.5, 0.4617], ["Ga", 0.6667, 0.8333, 0.4617], ["Ga", 0.5, 0.0, 0.4617], ["Ga", 0.6667, 0.3333, 0.4617], ["Ga", 0.8333, 0.6667, 0.4617], ["Ga", 0.8333, 0.1667, 0.4617], ["N", 0.1667, 0.6667, 0.4487], ["N", 0.3333, 1.0, 0.4487], ["N", 0.1667, 0.1667, 0.4487], ["N", 0.3333, 0.5, 0.4487], ["N", 0.5, 0.8333, 0.4487], ["N", 0.5, 0.3333, 0.4487], ["N", 0.6667, 0.6667, 0.4487], ["N", 0.8333, 1.0, 0.4487], ["N", 0.6667, 0.1667, 0.4487], ["N", 0.8333, 0.5, 0.4487], ["N", 0.0, 0.8333, 0.4487], ["N", 1.0, 0.3333, 0.4487], ["Ga", 0.1667, 0.6667, 0.4092], ["Ga", 0.3333, 1.0, 0.4092], ["Ga", 0.1667, 0.1667, 0.4092], ["Ga", 0.3333, 0.5, 0.4092], ["Ga", 0.5, 0.8333, 0.4092], ["Ga", 0.5, 0.3333, 0.4092], ["Ga", 0.6667, 0.6667, 0.4092], ["Ga", 0.8333, 1.0, 0.4092], ["Ga", 0.6667, 0.1667, 0.4092], ["Ga", 0.8333, 0.5, 0.4092], ["Ga", 0.0, 0.8333, 0.4092], ["Ga", 1.0, 0.3333, 0.4092], ["N", 0.0, 0.5, 0.3963], ["N", 0.1667, 0.8333, 0.3963], ["N", 0.0, 0.0, 0.3963], ["N", 0.1667, 0.3333, 0.3963], ["N", 0.3333, 0.6667, 0.3963], ["N", 0.3333, 0.1667, 0.3963], ["N", 0.5, 0.5, 0.3963], ["N", 0.6667, 0.8333, 0.3963], ["N", 0.5, 0.0, 0.3963], ["N", 0.6667, 0.3333, 0.3963], ["N", 0.8333, 0.6667, 0.3963], ["N", 0.8333, 0.1667, 0.3963], ["Ga", 0.0, 0.5, 0.3568], ["Ga", 0.1667, 0.8333, 0.3568], ["Ga", 0.0, 0.0, 0.3568], ["Ga", 0.1667, 0.3333, 0.3568], ["Ga", 0.3333, 0.6667, 0.3568], ["Ga", 0.3333, 0.1667, 0.3568], ["Ga", 0.5, 0.5, 0.3568], ["Ga", 0.6667, 0.8333, 0.3568], ["Ga", 0.5, 0.0, 0.3568], ["Ga", 0.6667, 0.3333, 0.3568], ["Ga", 0.8333, 0.6667, 0.3568], ["Ga", 0.8333, 0.1667, 0.3568], ["N", 0.1667, 0.6667, 0.3438], ["N", 0.3333, 1.0, 0.3438], ["N", 0.1667, 0.1667, 0.3438], ["N", 0.3333, 0.5, 0.3438], ["N", 0.5, 0.8333, 0.3438], ["N", 0.5, 0.3333, 0.3438], ["N", 0.6667, 0.6667, 0.3438], ["N", 0.8333, 1.0, 0.3438], ["N", 0.6667, 0.1667, 0.3438], ["N", 0.8333, 0.5, 0.3438], ["N", 0.0, 0.8333, 0.3438], ["N", 1.0, 0.3333, 0.3438], ["H", 0.3333, 1.0, 0.3233], ["H", 0.1667, 0.1667, 0.3233], ["H", 0.3333, 0.5, 0.3233], ["H", 0.5, 0.8333, 0.3233], ["H", 0.6667, 0.6667, 0.3233], ["H", 0.6667, 0.1667, 0.3233], ["H", 0.8333, 0.5, 0.3233], ["H", 0.0, 0.8333, 0.3233], ["H", 1.0, 0.3333, 0.3233], ["Ga", 0.0103, 0.5071, 0.9996], ["Ga", 0.1684, 0.8358, 0.9991], ["Ga", 0.9946, 0.003, 0.9984], ["Ga", 0.1647, 0.3339, 0.0092], ["Ga", 0.3336, 0.6638, 0.9966], ["Ga", 0.3317, 0.174, 0.9983], ["Ga", 0.5012, 0.5015, 0.0001], ["Ga", 0.6687, 0.8426, 0.9982], ["Ga", 0.4989, 0.0009, 0.0078], ["Ga", 0.6578, 0.3301, 0.0012], ["Ga", 0.8329, 0.6696, 0.9977], ["Ga", 0.8341, 0.1742, 0.9992], ["N", 0.174, 0.6729, 0.0127], ["N", 0.3331, 0.0066, 0.0123], ["N", 0.1632, 0.1649, 0.0133], ["N", 0.3336, 0.5019, 0.0133], ["N", 0.4971, 0.8313, 0.0121], ["N", 0.4953, 0.3347, 0.0139], ["N", 0.6676, 0.6729, 0.0118], ["N", 0.8318, 0.0065, 0.0127], ["N", 0.6662, 0.1677, 0.0142], ["N", 0.8342, 0.5003, 0.0109], ["N", 0.0003, 0.8365, 0.0115], ["N", 0.9994, 0.3376, 0.0141], ["Ga", 0.1682, 0.6677, 0.052], ["Ga", 0.3312, 0.0007, 0.0529], ["Ga", 0.1661, 0.1637, 0.0533], ["Ga", 0.336, 0.5029, 0.0533], ["Ga", 0.4999, 0.8306, 0.0527], ["Ga", 0.499, 0.3334, 0.0527], ["Ga", 0.6678, 0.6679, 0.0517], ["Ga", 0.8332, 0.0006, 0.052], ["Ga", 0.6686, 0.1684, 0.0536], ["Ga", 0.8339, 0.501, 0.0515], ["Ga", 0.9994, 0.8332, 0.0515], ["Ga", 0.9976, 0.3339, 0.0537], ["N", 0.0, 0.5, 0.0654], ["N", 0.1667, 0.8333, 0.0654], ["N", 0.0, 0.0, 0.0654], ["N", 0.1667, 0.3333, 0.0654], ["N", 0.3333, 0.6667, 0.0654], ["N", 0.3333, 0.1667, 0.0654], ["N", 0.5, 0.5, 0.0654], ["N", 0.6667, 0.8333, 0.0654], ["N", 0.5, 0.0, 0.0654], ["N", 0.6667, 0.3333, 0.0654], ["N", 0.8333, 0.6667, 0.0654], ["N", 0.8333, 0.1667, 0.0654], ["Ga", 0.0, 0.5, 0.1049], ["Ga", 0.1667, 0.8333, 0.1049], ["Ga", 0.0, 0.0, 0.1049], ["Ga", 0.1667, 0.3333, 0.1049], ["Ga", 0.3333, 0.6667, 0.1049], ["Ga", 0.3333, 0.1667, 0.1049], ["Ga", 0.5, 0.5, 0.1049], ["Ga", 0.6667, 0.8333, 0.1049], ["Ga", 0.5, 0.0, 0.1049], ["Ga", 0.6667, 0.3333, 0.1049], ["Ga", 0.8333, 0.6667, 0.1049], ["Ga", 0.8333, 0.1667, 0.1049], ["N", 0.1667, 0.6667, 0.1178], ["N", 0.3333, 1.0, 0.1178], ["N", 0.1667, 0.1667, 0.1178], ["N", 0.3333, 0.5, 0.1178], ["N", 0.5, 0.8333, 0.1178], ["N", 0.5, 0.3333, 0.1178], ["N", 0.6667, 0.6667, 0.1178], ["N", 0.8333, 1.0, 0.1178], ["N", 0.6667, 0.1667, 0.1178], ["N", 0.8333, 0.5, 0.1178], ["N", 0.0, 0.8333, 0.1178], ["N", 1.0, 0.3333, 0.1178], ["Ga", 0.1667, 0.6667, 0.1573], ["Ga", 0.3333, 1.0, 0.1573], ["Ga", 0.1667, 0.1667, 0.1573], ["Ga", 0.3333, 0.5, 0.1573], ["Ga", 0.5, 0.8333, 0.1573], ["Ga", 0.5, 0.3333, 0.1573], ["Ga", 0.6667, 0.6667, 0.1573], ["Ga", 0.8333, 1.0, 0.1573], ["Ga", 0.6667, 0.1667, 0.1573], ["Ga", 0.8333, 0.5, 0.1573], ["Ga", 0.0, 0.8333, 0.1573], ["Ga", 1.0, 0.3333, 0.1573], ["N", 0.0, 0.5, 0.1703], ["N", 0.1667, 0.8333, 0.1703], ["N", 0.0, 0.0, 0.1703], ["N", 0.1667, 0.3333, 0.1703], ["N", 0.3333, 0.6667, 0.1703], ["N", 0.3333, 0.1667, 0.1703], ["N", 0.5, 0.5, 0.1703], ["N", 0.6667, 0.8333, 0.1703], ["N", 0.5, 0.0, 0.1703], ["N", 0.6667, 0.3333, 0.1703], ["N", 0.8333, 0.6667, 0.1703], ["N", 0.8333, 0.1667, 0.1703], ["Ga", 0.0, 0.5, 0.2098], ["Ga", 0.1667, 0.8333, 0.2098], ["Ga", 0.0, 0.0, 0.2098], ["Ga", 0.1667, 0.3333, 0.2098], ["Ga", 0.3333, 0.6667, 0.2098], ["Ga", 0.3333, 0.1667, 0.2098], ["Ga", 0.5, 0.5, 0.2098], ["Ga", 0.6667, 0.8333, 0.2098], ["Ga", 0.5, 0.0, 0.2098], ["Ga", 0.6667, 0.3333, 0.2098], ["Ga", 0.8333, 0.6667, 0.2098], ["Ga", 0.8333, 0.1667, 0.2098], ["N", 0.1667, 0.6667, 0.2227], ["N", 0.3333, 1.0, 0.2227], ["N", 0.1667, 0.1667, 0.2227], ["N", 0.3333, 0.5, 0.2227], ["N", 0.5, 0.8333, 0.2227], ["N", 0.5, 0.3333, 0.2227], ["N", 0.6667, 0.6667, 0.2227], ["N", 0.8333, 1.0, 0.2227], ["N", 0.6667, 0.1667, 0.2227], ["N", 0.8333, 0.5, 0.2227], ["N", 0.0, 0.8333, 0.2227], ["N", 1.0, 0.3333, 0.2227], ["H", 0.3333, 1.0, 0.2433], ["H", 0.1667, 0.1667, 0.2433], ["H", 0.3333, 0.5, 0.2433], ["H", 0.5, 0.8333, 0.2433], ["H", 0.6667, 0.6667, 0.2433], ["H", 0.6667, 0.1667, 0.2433], ["H", 0.8333, 0.5, 0.2433], ["H", 0.0, 0.8333, 0.2433], ["H", 1.0, 0.3333, 0.2433], ["O", 0.97, 0.0808, 0.7271], ["O", 0.8767, 0.9174, 0.6774], ["La", 0.8639, 0.9964, 0.634], ["O", 0.953, 0.2528, 0.775], ["La", 0.7427, 0.6538, 0.6712], ["O", 0.8446, 0.2709, 0.7178], ["O", 0.8255, 0.6694, 0.9601], ["O", 0.4863, 0.6182, 0.7668], ["O", 0.7368, 0.6731, 0.7151], ["O", 0.2205, 0.7363, 0.8784], ["O", 0.7162, 0.2398, 0.9125], ["La", 0.3352, 0.9131, 0.6961], ["O", 0.1879, 0.2229, 0.6467], ["O", 0.7827, 0.702, 0.8136], ["La", 0.5315, 0.9941, 0.8191], ["La", 0.5556, 0.664, 0.8107], ["O", 0.2515, 0.8162, 0.7398], ["La", 0.3218, 0.6274, 0.8587], ["O", 0.1345, 0.8026, 0.6043], ["La", 0.0528, 0.308, 0.7328], ["O", 0.5862, 0.7468, 0.6618], ["O", 0.5614, 0.6687, 0.8607], ["La", 0.713, 0.9712, 0.7016], ["O", 0.2377, 0.5436, 0.6568], ["O", 0.0015, 0.0364, 0.8204], ["O", 0.5489, 0.0341, 0.6047], ["La", 0.4415, 0.8009, 0.7543], ["O", 0.4568, 0.773, 0.7084], ["O", 0.7373, 0.4211, 0.6553], ["La", 0.8304, 0.4281, 0.9432], ["O", 0.0113, 0.8377, 0.8572], ["La", 0.6964, 0.1974, 0.7583], ["La", 0.8744, 0.0017, 0.7795], ["La", 0.6605, 0.2797, 0.6938], ["O", 0.9705, 0.6036, 0.819], ["O", 0.0659, 0.2107, 0.9168], ["Lu", 0.4048, 0.595, 0.6844], ["La", 0.2718, 0.017, 0.7619], ["O", 0.841, 0.2182, 0.9638], ["La", 0.4866, 0.4185, 0.8708], ["O", 0.0172, 0.8947, 0.769], ["La", 0.9963, 0.4072, 0.8127], ["O", 0.2777, 0.2103, 0.8593], ["O", 0.6106, 0.3301, 0.7369], ["La", 0.9756, 0.8663, 0.7167], ["O", 0.3094, 0.1828, 0.9616], ["O", 0.2532, 0.9902, 0.9104], ["O", 0.4907, 0.454, 0.6775], ["La", 0.8355, 0.0728, 0.931], ["O", 0.6643, 0.3686, 0.6006], ["O", 0.3406, 0.6416, 0.9599], ["O", 0.9625, 0.3887, 0.8602], ["La", 0.209, 0.6973, 0.9333], ["La", 0.2002, 0.4105, 0.6202], ["La", 0.9703, 0.6162, 0.8711], ["O", 0.4819, 0.0226, 0.7753], ["O", 0.7328, 0.0917, 0.6586], ["La", 0.6459, 0.6815, 0.9381], ["O", 0.983, 0.6377, 0.9166], ["O", 0.8243, 0.8546, 0.9083], ["O", 0.6683, 0.8642, 0.961], ["La", 0.0346, 0.888, 0.9335], ["O", 0.6868, 0.9686, 0.7508], ["O", 0.4905, 0.4982, 0.9635], ["La", 0.5042, 0.3515, 0.6326], ["O", 0.2023, 0.4103, 0.8303], ["La", 0.2728, 0.2302, 0.6884], ["O", 0.3116, 0.6475, 0.6031], ["La", 0.258, 0.2357, 0.812], ["O", 0.2177, 0.0297, 0.7128], ["O", 0.4292, 0.4657, 0.6035], ["O", 0.5548, 0.0606, 0.7117], ["La", 0.2836, 0.3612, 0.9384], ["La", 0.0849, 0.2581, 0.8725], ["Lu", 0.0156, 0.8323, 0.8121], ["O", 0.7216, 0.4388, 0.8613], ["O", 0.4157, 0.1594, 0.6661], ["La", 0.4845, 0.8268, 0.6289], ["O", 0.3003, 0.8477, 0.6509], ["La", 0.8103, 0.8868, 0.8581], ["O", 0.9981, 0.4666, 0.6062], ["Lu", 0.7296, 0.4778, 0.8195], ["O", 0.5114, 0.4237, 0.8201], ["O", 0.9827, 0.0159, 0.9619], ["Lu", 0.7367, 0.2356, 0.8716], ["La", 0.211, 0.0025, 0.6314], ["O", 0.351, 0.1661, 0.603], ["O", 0.6839, 0.8426, 0.6049], ["O", 0.3957, 0.7564, 0.8182], ["La", 0.4623, 0.1594, 0.9326], ["O", 0.1895, 0.8466, 0.9622], ["O", 0.3155, 0.256, 0.7658], ["La", 0.7566, 0.2528, 0.6241], ["O", 0.8253, 0.094, 0.8745], ["O", 0.6968, 0.9223, 0.8149], ["La", 0.087, 0.6493, 0.6413], ["O", 0.2448, 0.9929, 0.8127], ["O", 0.6213, 0.2967, 0.9653], ["La", 0.2671, 0.9871, 0.8649], ["O", 0.0034, 0.7444, 0.6731], ["O", 0.4666, 0.3491, 0.9146], ["O", 0.7471, 0.3008, 0.8056], ["O", 0.2954, 0.4598, 0.8923], ["O", 0.0227, 0.99, 0.6045], ["O", 0.8945, 0.1774, 0.6026], ["La", 0.4944, 0.4553, 0.7415], ["O", 0.2903, 0.4237, 0.7147], ["O", 0.0436, 0.52, 0.9629], ["O", 0.5214, 0.0951, 0.8598]]}, "structure_after_r2scan": {"lattice_angstrom": [[9.567, 5.524, 0.0], [-9.567, 5.524, 0.0], [0.0, 0.0, 49.524]], "sites_fractional": [["Ga", 0.0055, 0.4982, 0.5694], ["Ga", 0.1682, 0.8278, 0.5671], ["Ga", 0.0016, 0.9956, 0.5671], ["Ga", 0.1682, 0.3305, 0.556], ["Ga", 0.3331, 0.668, 0.568], ["Ga", 0.3379, 0.1653, 0.5671], ["Ga", 0.4937, 0.4929, 0.5689], ["Ga", 0.6722, 0.8343, 0.5693], ["Ga", 0.5101, 0.0081, 0.569], ["Ga", 0.6681, 0.3358, 0.5656], ["Ga", 0.8357, 0.6657, 0.5604], ["Ga", 0.8433, 0.1638, 0.5671], ["N", 0.1665, 0.6619, 0.5535], ["N", 0.3371, 0.9975, 0.5544], ["N", 0.1689, 0.1627, 0.553], ["N", 0.3352, 0.502, 0.5528], ["N", 0.504, 0.8348, 0.5554], ["N", 0.5001, 0.3333, 0.553], ["N", 0.6641, 0.6617, 0.5551], ["N", 0.8365, 0.9962, 0.5534], ["N", 0.6772, 0.1713, 0.5539], ["N", 0.8409, 0.5009, 0.5536], ["N", 0.0032, 0.8314, 0.5526], ["N", 0.0018, 0.3338, 0.5524], ["Ga", 0.1664, 0.6657, 0.5147], ["Ga", 0.3346, 0.9992, 0.5151], ["Ga", 0.1671, 0.1629, 0.5132], ["Ga", 0.3367, 0.5039, 0.5134], ["Ga", 0.5007, 0.8345, 0.5156], ["Ga", 0.4997, 0.3335, 0.5143], ["Ga", 0.6646, 0.6664, 0.5146], ["Ga", 0.8332, 0.9992, 0.5146], ["Ga", 0.6674, 0.1664, 0.5148], ["Ga", 0.8348, 0.4988, 0.5139], ["Ga", 0.002, 0.8342, 0.5135], ["Ga", 0.9969, 0.3336, 0.5132], ["N", 0.0, 0.5, 0.5012], ["N", 0.1667, 0.8333, 0.5012], ["N", 0.0, 0.0, 0.5012], ["N", 0.1667, 0.3333, 0.5012], ["N", 0.3333, 0.6667, 0.5012], ["N", 0.3333, 0.1667, 0.5012], ["N", 0.5, 0.5, 0.5012], ["N", 0.6667, 0.8333, 0.5012], ["N", 0.5, 0.0, 0.5012], ["N", 0.6667, 0.3333, 0.5012], ["N", 0.8333, 0.6667, 0.5012], ["N", 0.8333, 0.1667, 0.5012], ["Ga", 0.0, 0.5, 0.4617], ["Ga", 0.1667, 0.8333, 0.4617], ["Ga", 0.0, 0.0, 0.4617], ["Ga", 0.1667, 0.3333, 0.4617], ["Ga", 0.3333, 0.6667, 0.4617], ["Ga", 0.3333, 0.1667, 0.4617], ["Ga", 0.5, 0.5, 0.4617], ["Ga", 0.6667, 0.8333, 0.4617], ["Ga", 0.5, 0.0, 0.4617], ["Ga", 0.6667, 0.3333, 0.4617], ["Ga", 0.8333, 0.6667, 0.4617], ["Ga", 0.8333, 0.1667, 0.4617], ["N", 0.1667, 0.6667, 0.4487], ["N", 0.3333, 1.0, 0.4487], ["N", 0.1667, 0.1667, 0.4487], ["N", 0.3333, 0.5, 0.4487], ["N", 0.5, 0.8333, 0.4487], ["N", 0.5, 0.3333, 0.4487], ["N", 0.6667, 0.6667, 0.4487], ["N", 0.8333, 1.0, 0.4487], ["N", 0.6667, 0.1667, 0.4487], ["N", 0.8333, 0.5, 0.4487], ["N", 0.0, 0.8333, 0.4487], ["N", 1.0, 0.3333, 0.4487], ["Ga", 0.1667, 0.6667, 0.4092], ["Ga", 0.3333, 1.0, 0.4092], ["Ga", 0.1667, 0.1667, 0.4092], ["Ga", 0.3333, 0.5, 0.4092], ["Ga", 0.5, 0.8333, 0.4092], ["Ga", 0.5, 0.3333, 0.4092], ["Ga", 0.6667, 0.6667, 0.4092], ["Ga", 0.8333, 1.0, 0.4092], ["Ga", 0.6667, 0.1667, 0.4092], ["Ga", 0.8333, 0.5, 0.4092], ["Ga", 0.0, 0.8333, 0.4092], ["Ga", 1.0, 0.3333, 0.4092], ["N", 0.0, 0.5, 0.3963], ["N", 0.1667, 0.8333, 0.3963], ["N", 0.0, 0.0, 0.3963], ["N", 0.1667, 0.3333, 0.3963], ["N", 0.3333, 0.6667, 0.3963], ["N", 0.3333, 0.1667, 0.3963], ["N", 0.5, 0.5, 0.3963], ["N", 0.6667, 0.8333, 0.3963], ["N", 0.5, 0.0, 0.3963], ["N", 0.6667, 0.3333, 0.3963], ["N", 0.8333, 0.6667, 0.3963], ["N", 0.8333, 0.1667, 0.3963], ["Ga", 0.0, 0.5, 0.3568], ["Ga", 0.1667, 0.8333, 0.3568], ["Ga", 0.0, 0.0, 0.3568], ["Ga", 0.1667, 0.3333, 0.3568], ["Ga", 0.3333, 0.6667, 0.3568], ["Ga", 0.3333, 0.1667, 0.3568], ["Ga", 0.5, 0.5, 0.3568], ["Ga", 0.6667, 0.8333, 0.3568], ["Ga", 0.5, 0.0, 0.3568], ["Ga", 0.6667, 0.3333, 0.3568], ["Ga", 0.8333, 0.6667, 0.3568], ["Ga", 0.8333, 0.1667, 0.3568], ["N", 0.1667, 0.6667, 0.3438], ["N", 0.3333, 1.0, 0.3438], ["N", 0.1667, 0.1667, 0.3438], ["N", 0.3333, 0.5, 0.3438], ["N", 0.5, 0.8333, 0.3438], ["N", 0.5, 0.3333, 0.3438], ["N", 0.6667, 0.6667, 0.3438], ["N", 0.8333, 1.0, 0.3438], ["N", 0.6667, 0.1667, 0.3438], ["N", 0.8333, 0.5, 0.3438], ["N", 0.0, 0.8333, 0.3438], ["N", 1.0, 0.3333, 0.3438], ["H", 0.3333, 1.0, 0.3233], ["H", 0.1667, 0.1667, 0.3233], ["H", 0.3333, 0.5, 0.3233], ["H", 0.5, 0.8333, 0.3233], ["H", 0.6667, 0.6667, 0.3233], ["H", 0.6667, 0.1667, 0.3233], ["H", 0.8333, 0.5, 0.3233], ["H", 0.0, 0.8333, 0.3233], ["H", 1.0, 0.3333, 0.3233], ["Ga", 0.0097, 0.5053, 0.9994], ["Ga", 0.1606, 0.8319, 0.9994], ["Ga", 0.9924, 0.9998, 0.9989], ["Ga", 0.1641, 0.3349, 0.0083], ["Ga", 0.3333, 0.671, 0.9969], ["Ga", 0.3305, 0.1692, 0.9981], ["Ga", 0.4922, 0.4975, 0.9996], ["Ga", 0.6671, 0.8396, 0.9982], ["Ga", 0.4984, 0.0001, 0.0074], ["Ga", 0.6561, 0.3293, 0.001], ["Ga", 0.8284, 0.6657, 0.9976], ["Ga", 0.8327, 0.1706, 0.9989], ["N", 0.1704, 0.6718, 0.0132], ["N", 0.3302, 0.002, 0.0124], ["N", 0.1632, 0.1656, 0.013], ["N", 0.3299, 0.5049, 0.0135], ["N", 0.4992, 0.8332, 0.0131], ["N", 0.4927, 0.3331, 0.0137], ["N", 0.6618, 0.6676, 0.0117], ["N", 0.8299, 0.0041, 0.0131], ["N", 0.6657, 0.1674, 0.0141], ["N", 0.8329, 0.4984, 0.0111], ["N", 0.994, 0.8331, 0.0124], ["N", 0.9974, 0.3349, 0.0141], ["Ga", 0.1678, 0.6675, 0.0519], ["Ga", 0.3308, 0.0, 0.0526], ["Ga", 0.166, 0.1641, 0.0528], ["Ga", 0.3353, 0.5031, 0.0529], ["Ga", 0.5003, 0.8311, 0.0526], ["Ga", 0.4987, 0.3335, 0.0524], ["Ga", 0.6669, 0.6672, 0.0513], ["Ga", 0.8327, 0.0002, 0.0519], ["Ga", 0.6685, 0.1683, 0.0533], ["Ga", 0.8339, 0.5009, 0.0512], ["Ga", 0.9983, 0.8326, 0.0516], ["Ga", 0.9975, 0.3336, 0.0533], ["N", 0.0, 0.5, 0.0654], ["N", 0.1667, 0.8333, 0.0654], ["N", 0.0, 0.0, 0.0654], ["N", 0.1667, 0.3333, 0.0654], ["N", 0.3333, 0.6667, 0.0654], ["N", 0.3333, 0.1667, 0.0654], ["N", 0.5, 0.5, 0.0654], ["N", 0.6667, 0.8333, 0.0654], ["N", 0.5, 0.0, 0.0654], ["N", 0.6667, 0.3333, 0.0654], ["N", 0.8333, 0.6667, 0.0654], ["N", 0.8333, 0.1667, 0.0654], ["Ga", 0.0, 0.5, 0.1049], ["Ga", 0.1667, 0.8333, 0.1049], ["Ga", 0.0, 0.0, 0.1049], ["Ga", 0.1667, 0.3333, 0.1049], ["Ga", 0.3333, 0.6667, 0.1049], ["Ga", 0.3333, 0.1667, 0.1049], ["Ga", 0.5, 0.5, 0.1049], ["Ga", 0.6667, 0.8333, 0.1049], ["Ga", 0.5, 0.0, 0.1049], ["Ga", 0.6667, 0.3333, 0.1049], ["Ga", 0.8333, 0.6667, 0.1049], ["Ga", 0.8333, 0.1667, 0.1049], ["N", 0.1667, 0.6667, 0.1178], ["N", 0.3333, 1.0, 0.1178], ["N", 0.1667, 0.1667, 0.1178], ["N", 0.3333, 0.5, 0.1178], ["N", 0.5, 0.8333, 0.1178], ["N", 0.5, 0.3333, 0.1178], ["N", 0.6667, 0.6667, 0.1178], ["N", 0.8333, 1.0, 0.1178], ["N", 0.6667, 0.1667, 0.1178], ["N", 0.8333, 0.5, 0.1178], ["N", 0.0, 0.8333, 0.1178], ["N", 1.0, 0.3333, 0.1178], ["Ga", 0.1667, 0.6667, 0.1573], ["Ga", 0.3333, 1.0, 0.1573], ["Ga", 0.1667, 0.1667, 0.1573], ["Ga", 0.3333, 0.5, 0.1573], ["Ga", 0.5, 0.8333, 0.1573], ["Ga", 0.5, 0.3333, 0.1573], ["Ga", 0.6667, 0.6667, 0.1573], ["Ga", 0.8333, 1.0, 0.1573], ["Ga", 0.6667, 0.1667, 0.1573], ["Ga", 0.8333, 0.5, 0.1573], ["Ga", 0.0, 0.8333, 0.1573], ["Ga", 1.0, 0.3333, 0.1573], ["N", 0.0, 0.5, 0.1703], ["N", 0.1667, 0.8333, 0.1703], ["N", 0.0, 0.0, 0.1703], ["N", 0.1667, 0.3333, 0.1703], ["N", 0.3333, 0.6667, 0.1703], ["N", 0.3333, 0.1667, 0.1703], ["N", 0.5, 0.5, 0.1703], ["N", 0.6667, 0.8333, 0.1703], ["N", 0.5, 0.0, 0.1703], ["N", 0.6667, 0.3333, 0.1703], ["N", 0.8333, 0.6667, 0.1703], ["N", 0.8333, 0.1667, 0.1703], ["Ga", 0.0, 0.5, 0.2098], ["Ga", 0.1667, 0.8333, 0.2098], ["Ga", 0.0, 0.0, 0.2098], ["Ga", 0.1667, 0.3333, 0.2098], ["Ga", 0.3333, 0.6667, 0.2098], ["Ga", 0.3333, 0.1667, 0.2098], ["Ga", 0.5, 0.5, 0.2098], ["Ga", 0.6667, 0.8333, 0.2098], ["Ga", 0.5, 0.0, 0.2098], ["Ga", 0.6667, 0.3333, 0.2098], ["Ga", 0.8333, 0.6667, 0.2098], ["Ga", 0.8333, 0.1667, 0.2098], ["N", 0.1667, 0.6667, 0.2227], ["N", 0.3333, 1.0, 0.2227], ["N", 0.1667, 0.1667, 0.2227], ["N", 0.3333, 0.5, 0.2227], ["N", 0.5, 0.8333, 0.2227], ["N", 0.5, 0.3333, 0.2227], ["N", 0.6667, 0.6667, 0.2227], ["N", 0.8333, 1.0, 0.2227], ["N", 0.6667, 0.1667, 0.2227], ["N", 0.8333, 0.5, 0.2227], ["N", 0.0, 0.8333, 0.2227], ["N", 1.0, 0.3333, 0.2227], ["H", 0.3333, 1.0, 0.2433], ["H", 0.1667, 0.1667, 0.2433], ["H", 0.3333, 0.5, 0.2433], ["H", 0.5, 0.8333, 0.2433], ["H", 0.6667, 0.6667, 0.2433], ["H", 0.6667, 0.1667, 0.2433], ["H", 0.8333, 0.5, 0.2433], ["H", 0.0, 0.8333, 0.2433], ["H", 1.0, 0.3333, 0.2433], ["O", 0.9318, 0.0397, 0.7306], ["O", 0.8612, 0.901, 0.6806], ["La", 0.8838, 0.0046, 0.635], ["O", 0.9395, 0.2144, 0.7803], ["La", 0.7455, 0.6589, 0.6644], ["O", 0.8816, 0.3178, 0.7278], ["O", 0.8058, 0.6518, 0.9607], ["O", 0.4843, 0.6179, 0.7665], ["O", 0.782, 0.6206, 0.7065], ["O", 0.1995, 0.7111, 0.8794], ["O", 0.705, 0.2236, 0.9127], ["La", 0.366, 0.9621, 0.6953], ["O", 0.128, 0.1943, 0.6466], ["O", 0.762, 0.686, 0.8169], ["La", 0.4967, 0.9637, 0.8198], ["La", 0.529, 0.6406, 0.8119], ["O", 0.2457, 0.832, 0.7364], ["La", 0.2929, 0.5924, 0.8604], ["O", 0.1477, 0.7988, 0.603], ["La", 0.0541, 0.2697, 0.7393], ["O", 0.5812, 0.7442, 0.6646], ["O", 0.5322, 0.6367, 0.8626], ["La", 0.7009, 0.964, 0.7009], ["O", 0.2233, 0.5232, 0.658], ["O", 0.9783, 0.0113, 0.8241], ["O", 0.5526, 0.0413, 0.6049], ["La", 0.4232, 0.7898, 0.7533], ["O", 0.4547, 0.7869, 0.7081], ["O", 0.7359, 0.4124, 0.6579], ["La", 0.8294, 0.4162, 0.9431], ["O", 0.9927, 0.8158, 0.8602], ["La", 0.685, 0.1811, 0.7605], ["La", 0.8431, 0.9656, 0.7816], ["La", 0.73, 0.3695, 0.7044], ["O", 0.949, 0.5831, 0.8197], ["O", 0.0533, 0.136, 0.9141], ["Lu", 0.3934, 0.5926, 0.6852], ["La", 0.2472, 0.9988, 0.7628], ["O", 0.8389, 0.2042, 0.9632], ["La", 0.4681, 0.3918, 0.8698], ["O", 0.9994, 0.8724, 0.7717], ["La", 0.9789, 0.3859, 0.8133], ["O", 0.2597, 0.1821, 0.8605], ["O", 0.606, 0.3372, 0.7458], ["La", 0.9733, 0.8568, 0.7157], ["O", 0.3069, 0.1592, 0.9617], ["O", 0.2546, 0.9536, 0.9133], ["O", 0.461, 0.4456, 0.6715], ["La", 0.8189, 0.0486, 0.9302], ["O", 0.6747, 0.3659, 0.6014], ["O", 0.3544, 0.6936, 0.9608], ["O", 0.9469, 0.3671, 0.8608], ["La", 0.2006, 0.7027, 0.9324], ["La", 0.2048, 0.4054, 0.6203], ["La", 0.9479, 0.5911, 0.8715], ["O", 0.4577, 0.0062, 0.7758], ["O", 0.7228, 0.0631, 0.6554], ["La", 0.6256, 0.6595, 0.9384], ["O", 0.9643, 0.6217, 0.917], ["O", 0.7937, 0.8293, 0.9094], ["O", 0.6689, 0.8548, 0.9613], ["La", 0.0205, 0.8821, 0.932], ["O", 0.6615, 0.9539, 0.7523], ["O", 0.4511, 0.4815, 0.9638], ["La", 0.504, 0.3365, 0.633], ["O", 0.1823, 0.3799, 0.8316], ["La", 0.2523, 0.2334, 0.6858], ["O", 0.3186, 0.6505, 0.6046], ["La", 0.2219, 0.1991, 0.8138], ["O", 0.2116, 0.0459, 0.7134], ["O", 0.4373, 0.464, 0.6042], ["O", 0.5923, 0.1118, 0.7102], ["La", 0.2602, 0.3131, 0.9359], ["La", 0.06, 0.2214, 0.8717], ["Lu", 0.9957, 0.8074, 0.8143], ["O", 0.699, 0.4138, 0.8606], ["O", 0.3734, 0.1442, 0.6633], ["La", 0.5009, 0.839, 0.6302], ["O", 0.3106, 0.8461, 0.6537], ["La", 0.7841, 0.8579, 0.859], ["O", 0.007, 0.4658, 0.606], ["Lu", 0.709, 0.4559, 0.8187], ["O", 0.4895, 0.4003, 0.818], ["O", 0.9779, 0.0083, 0.9628], ["Lu", 0.7191, 0.2125, 0.8713], ["La", 0.1942, 0.985, 0.6316], ["O", 0.338, 0.1648, 0.6034], ["O", 0.691, 0.8407, 0.6057], ["O", 0.3657, 0.7241, 0.8198], ["La", 0.4643, 0.1414, 0.9322], ["O", 0.1504, 0.8275, 0.9632], ["O", 0.2534, 0.2352, 0.7666], ["La", 0.7623, 0.2503, 0.6267], ["O", 0.8053, 0.0712, 0.8767], ["O", 0.6668, 0.8958, 0.8174], ["La", 0.1029, 0.6495, 0.6399], ["O", 0.2254, 0.9659, 0.8153], ["O", 0.6192, 0.2915, 0.9654], ["La", 0.249, 0.9602, 0.8667], ["O", 0.0026, 0.7712, 0.659], ["O", 0.4542, 0.3243, 0.9141], ["O", 0.7326, 0.278, 0.8079], ["O", 0.2603, 0.4201, 0.8938], ["O", 0.0165, 0.976, 0.6026], ["O", 0.8959, 0.176, 0.6028], ["La", 0.4527, 0.4185, 0.7483], ["O", 0.2886, 0.4248, 0.7168], ["O", 0.0433, 0.5076, 0.9632], ["O", 0.5027, 0.0681, 0.8614]]}, "definitions": "The barrier for holes is the channel's valence edge less the insulator's, and that for electrons is the insulator's conduction edge less the channel's. By our own rule, the glass's valence edge passes over one filled level for every 20 anions, which in oxides usually puts it 0.2 to 0.7 eV under the highest, and with nitrogen can put it further. Its conduction edge passes over up to as many empty levels that are spread over fewer than ten atoms.", "run_times": ["r²SCAN and HSE06 on the channel's crystal (4 atoms): 11 s on 16 vCPUs (Intel Xeon).", "melt, quench and vibrations of the glass with PET-MAD, 6 runs (95 atoms): 823 to 1,118 s each on 4 vCPUs (AMD EPYC, Intel Xeon).", "r²SCAN relaxation of the glass in the DFT code, 6 runs (95 atoms): 360 to 1,036 s each on 16 vCPUs (Intel Xeon).", "levels of the glass in the DFT code, once with HSE06 and twice with dielectric-dependent PBE0, 6 runs (95 atoms): 427 to 945 s each on 16 vCPUs (Intel Xeon).", "melt and quench of the insulator on the channel with PET-MAD, 10 runs (277 atoms): 819 to 1,405 s each on 16 vCPUs (AMD EPYC, Intel Xeon).", "r²SCAN relaxation of the stack in the DFT code, 10 runs (367 atoms): 796 to 1,752 s each on 16 vCPUs (Intel Xeon)."]}